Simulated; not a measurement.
{"material": "amorphous SiO₂/largely crystalline HfO₂ with an oxide layer of 75% Al and 25% La", "family": "dipole layers between amorphous silica and largely crystalline hafnia", "design": {"dopant": "Al", "codopant": "La", "share": 25}, "added_cations_1e14_per_cm2": {"Al": 5.44, "La": 1.81}, "method": "Learned potentials made this structure. NEP89 quenched the two films, and PET-MAD relaxed them, and then, with every mass set to 25 u, melted the middle of the stack at 5000 K, held it at 3200 K for 4.5 ps, cooled it to 1400 K in 9 ps and then to 100 K, and relaxed it. r²SCAN at 500 eV (PAW, Γ point, dipole correction) then relaxed it for up to 12 steps, towards 0.12 eV/Å. Atoms tagged 0 stayed where the potentials put them, and those tagged 2 moved as one body. The undoped stacks' and crystalline oxides' values were calculated beforehand in the DFT code, with the same PAW files. A threshold shift is the vacuum step of a blank, which is the same stack with a layer of HfO₂, less this stack's.", "check_against_measurements": "This method missed its check: for six elements, differences between mean shifts were 0.32 V off, where 0.25 was allowed and predicting no change gives 0.44. That supports a large change's direction, and not its size. The other quantities are unchecked. Measured with Al alone, in other stacks: +40 mV for each 10¹⁴/cm² (Suarez-Segovia et al., IEEE Electron Device Letters), and +0.12 V for 0.56 nm of its oxide (Zheng et al., IEEE Transactions on Electron Devices, 2022).", "limits": "There is no silicon channel, gate metal or fixed charge, and the layer was put at the interface by hand. The potentials have no explicit long-range electrostatics. PET-MAD's energies favour large dipoles more than r²SCAN's do, so it probably exaggerates differences between layers. The slab's free faces can set its gap. The melt's height is fixed by an assumed volume for each oxide, which the added thickness mostly repeats.", "note": "This is one small glass. Its step scatters from glass to glass by 0.6 to 1.2 V, depending on the layer, so only the mean of many is a prediction. A state's shares are as the DFT code divides it among the atoms, and another division would give other shares.", "zero_of_the_shifts": "The blank only adds HfO₂ to HfO₂, which should shift nothing, yet its vacuum step lies 0.26 ± 0.05 V from that of the stack with no layer, for an unknown cause. So the zero of these shifts is unsure by about that much, and those from the blank were mostly more negative than the measured ones. This layer's mean shift is negative from the blank and positive from the stack with no layer, so the calculation doesn't show which way it moves a threshold.", "threshold_shift_of_all_cells_V": {"mean": -0.22, "standard_error": 0.081, "cells": 126, "mean_from_the_stack_with_no_layer": 0.052}, "r2SCAN": {"vacuum_step_hafnia_less_silica_eV": -0.892, "slab_gap_eV": 4.268, "highest_filled_state_shares": {"O": 0.96, "Si": 0.0, "Hf": 0.04, "Al": 0.0, "La": 0.0}, "lowest_empty_state_shares": {"O": 0.39, "Si": 0.0, "Hf": 0.59, "Al": 0.0, "La": 0.02}, "threshold_shift_V": -0.969, "largest_force_left_eV_per_angstrom": 0.09, "dopants": {"Al": {"effective_coordination_number": 4.04, "oxygen_bond_angstrom": 1.78, "share_of_its_oxygens_on_Si": 0.33, "share_of_its_oxygens_on_Hf": 0.44}, "La": {"effective_coordination_number": 4.97, "oxygen_bond_angstrom": 2.417, "share_of_its_oxygens_on_Si": 0.55, "share_of_its_oxygens_on_Hf": 0.27}}, "Si_O_Si_bridges": 41, "oxygens_on_one_Si": 14, "O_O_bonds": 0}, "structure_from_the_learned_potentials": {"cell_angstrom": [10.5, 10.5, 29.0], "elements": "O O O O Si O Si O O O O O Si O O Si Si Si O Si Si O O O Si O Si O O Si O O O Si O O O O O Si Si O O Si O O O O O Si Si O O O O O O Si Si O Si O O O Si Si O O Si O O Si O Hf Hf O O O O O O O O O O O O Hf O O Hf Hf O O O Hf Hf O O Hf O Hf Hf O Hf Hf Hf Hf O O Hf O Hf O O O O O O O O O O Hf O O O O Hf Hf Hf Hf O O O O Hf O Hf O O Hf O O Al Al O O O O O O O La Al O O Al La O O O Al Al", "tags": "01001111001000010100011011110001001000001110110010001011111100011010110121211222221112211222122211121112112111222212111121112122211212222221211111111111111111111111", "positions_angstrom": [[7.958, 3.794, 7.762], [6.207, 8.678, 10.161], [5.118, 6.359, 5.462], [9.864, 5.05, 6.211], [2.86, 9.78, 9.656], [0.665, 2.833, 9.768], [2.63, 4.819, 11.208], [7.927, 8.504, 11.873], [9.252, 0.925, 7.913], [0.346, 1.408, 5.78], [2.668, 6.426, 10.848], [6.62, 9.999, 7.776], [1.799, 3.466, 8.724], [5.679, 4.941, 7.551], [5.818, 0.955, 5.603], [1.73, 7.622, 11.347], [1.825, 1.175, 6.458], [7.025, 9.675, 11.15], [1.164, 7.209, 6.669], [4.845, 2.131, 6.154], [5.746, 4.946, 5.918], [6.345, 3.643, 9.837], [2.012, 8.684, 15.355], [1.703, 10.051, 6.463], [0.893, 1.436, 10.542], [6.146, 10.352, 12.308], [7.829, 6.79, 11.703], [5.468, 5.798, 13.894], [5.318, 7.782, 7.792], [0.31, 5.913, 7.243], [3.46, 8.271, 6.117], [0.87, 1.601, 12.149], [8.858, 8.914, 8.942], [5.643, 9.071, 8.725], [2.64, 8.999, 11.102], [2.117, 8.838, 8.542], [7.311, 4.863, 5.453], [4.976, 3.59, 5.402], [1.847, 2.175, 7.746], [2.095, 8.552, 6.944], [9.62, 7.559, 9.501], [8.352, 10.229, 16.059], [7.761, 0.308, 10.266], [9.296, 1.217, 6.284], [1.224, 4.594, 11.919], [2.926, 3.991, 9.781], [4.357, 10.012, 9.043], [9.771, 6.56, 8.268], [8.722, 6.61, 10.41], [6.4, 3.652, 8.235], [5.002, 7.804, 6.192], [8.697, 2.614, 5.708], [0.425, 7.847, 10.409], [8.28, 0.032, 5.734], [10.311, 0.285, 10.16], [6.167, 3.558, 12.534], [6.832, 8.606, 14.179], [9.019, 0.019, 9.239], [6.948, 4.181, 11.25], [3.808, 4.511, 12.248], [6.719, 10.214, 6.139], [3.318, 1.574, 5.88], [5.481, 2.404, 7.664], [4.297, 9.554, 14.078], [8.549, 9.983, 17.629], [8.514, 4.124, 6.265], [2.306, 0.75, 10.027], [6.064, 8.851, 5.514], [4.995, 4.378, 13.32], [8.444, 6.589, 13.176], [1.253, 4.799, 7.975], [5.859, 9.954, 13.862], [6.27, 2.441, 21.775], [0.719, 9.344, 19.314], [7.735, 2.439, 23.167], [4.942, 9.302, 17.754], [0.031, 0.66, 19.97], [1.017, 5.942, 21.778], [1.018, 9.446, 21.774], [1.02, 2.445, 21.784], [8.993, 9.455, 21.577], [3.781, 7.695, 23.534], [7.309, 6.653, 16.123], [7.673, 8.737, 18.156], [6.975, 3.338, 16.509], [6.587, 4.187, 23.597], [3.744, 9.456, 21.578], [1.763, 1.406, 16.846], [8.255, 0.849, 18.447], [3.78, 4.193, 23.544], [5.157, 7.69, 22.068], [7.74, 5.938, 23.166], [6.592, 5.818, 11.37], [1.342, 7.694, 23.586], [8.996, 2.442, 21.585], [5.151, 0.692, 22.067], [5.289, 2.185, 15.847], [9.904, 2.929, 17.414], [8.951, 2.134, 14.669], [10.401, 0.694, 22.069], [4.758, 4.236, 19.921], [6.152, 7.545, 17.804], [3.907, 9.392, 19.426], [6.593, 7.689, 23.593], [3.522, 6.114, 19.431], [3.747, 9.268, 16.04], [7.74, 9.443, 23.163], [3.746, 2.458, 19.46], [0.642, 0.638, 15.36], [2.015, 2.234, 18.682], [2.49, 5.942, 23.163], [6.267, 9.441, 21.778], [2.488, 2.443, 23.172], [9.027, 4.193, 23.541], [4.59, 3.41, 14.567], [1.336, 0.692, 23.596], [2.355, 10.075, 18.178], [9.867, 6.004, 17.539], [2.159, 5.124, 18.468], [7.604, 3.425, 19.346], [9.027, 0.691, 23.542], [2.452, 7.91, 19.503], [1.43, 5.878, 15.512], [6.229, 4.275, 18.296], [6.584, 0.692, 23.592], [10.13, 9.547, 17.765], [3.778, 0.694, 23.54], [1.339, 4.196, 23.598], [10.405, 7.694, 22.065], [9.264, 2.332, 19.323], [9.213, 5.956, 19.442], [10.404, 4.191, 22.072], [4.871, 5.874, 17.939], [8.994, 5.944, 21.581], [9.032, 7.696, 23.534], [3.747, 5.939, 21.581], [2.488, 9.446, 23.162], [3.744, 2.446, 21.586], [5.152, 4.188, 22.072], [10.15, 4.239, 19.92], [6.268, 5.937, 21.782], [0.963, 4.658, 16.946], [9.79, 7.585, 15.04], [9.375, 4.66, 15.371], [1.051, 7.345, 14.729], [8.715, 3.171, 16.056], [5.064, 7.702, 19.831], [9.608, 9.845, 13.583], [6.123, 0.694, 14.844], [1.828, 3.14, 16.025], [4.642, 0.736, 19.919], [4.99, 7.693, 15.967], [3.582, 0.867, 16.081], [1.56, 10.231, 13.393], [8.694, 8.33, 13.757], [10.238, 7.638, 19.941], [8.498, 3.894, 11.449], [9.413, 0.479, 14.938], [10.034, 3.719, 13.032], [4.82, 2.76, 17.773], [1.313, 7.717, 12.933], [7.313, 6.03, 18.79], [6.14, 7.022, 14.845], [9.03, 6.277, 15.984]]}, "structure_after_r2SCAN": {"cell_angstrom": [10.5, 10.5, 29.0], "elements": "O O O O Si O Si O O O O O Si O O Si Si Si O Si Si O O O Si O Si O O Si O O O Si O O O O O Si Si O O Si O O O O O Si Si O O O O O O Si Si O Si O O O Si Si O O Si O O Si O Hf Hf O O O O O O O O O O O O Hf O O Hf Hf O O O Hf Hf O O Hf O Hf Hf O Hf Hf Hf Hf O O Hf O Hf O O O O O O O O O O Hf O O O O Hf Hf Hf Hf O O O O Hf O Hf O O Hf O O Al Al O O O O O O O La Al O O Al La O O O Al Al", "tags": "01001111001000010100011011110001001000001110110010001011111100011010110121211222221112211222122211121112112111222212111121112122211212222221211111111111111111111111", "positions_angstrom": [[7.958, 3.794, 7.762], [6.212, 8.686, 10.157], [5.118, 6.359, 5.462], [9.864, 5.05, 6.211], [2.866, 9.776, 9.65], [0.666, 2.814, 9.76], [2.617, 4.816, 11.186], [7.939, 8.481, 11.848], [9.252, 0.925, 7.913], [0.346, 1.408, 5.78], [2.69, 6.418, 10.812], [6.62, 9.999, 7.776], [1.799, 3.466, 8.724], [5.679, 4.941, 7.551], [5.818, 0.955, 5.603], [1.737, 7.598, 11.322], [1.825, 1.175, 6.458], [7.047, 9.665, 11.147], [1.164, 7.209, 6.669], [4.845, 2.131, 6.154], [5.746, 4.946, 5.918], [6.331, 3.632, 9.829], [2.022, 8.598, 15.326], [1.703, 10.051, 6.463], [0.913, 1.418, 10.529], [6.176, 10.34, 12.314], [7.814, 6.768, 11.683], [5.456, 5.698, 13.895], [5.318, 7.782, 7.792], [0.31, 5.913, 7.243], [3.46, 8.271, 6.117], [0.896, 1.57, 12.136], [8.858, 8.914, 8.942], [5.643, 9.071, 8.725], [2.64, 8.985, 11.087], [2.117, 8.838, 8.542], [7.311, 4.863, 5.453], [4.976, 3.59, 5.402], [1.847, 2.175, 7.746], [2.095, 8.552, 6.944], [9.61, 7.552, 9.502], [8.39, 10.065, 15.948], [7.786, 0.309, 10.273], [9.296, 1.217, 6.284], [1.188, 4.62, 11.851], [2.931, 3.98, 9.772], [4.357, 10.012, 9.043], [9.771, 6.56, 8.268], [8.705, 6.594, 10.39], [6.4, 3.652, 8.235], [5.002, 7.804, 6.192], [8.697, 2.614, 5.708], [0.423, 7.829, 10.404], [8.28, 0.032, 5.734], [10.34, 0.266, 10.134], [6.115, 3.509, 12.482], [6.831, 8.535, 14.138], [9.032, 0.016, 9.238], [6.919, 4.175, 11.241], [3.76, 4.478, 12.25], [6.719, 10.214, 6.139], [3.318, 1.574, 5.88], [5.481, 2.404, 7.664], [4.299, 9.486, 14.023], [8.548, 9.886, 17.535], [8.514, 4.124, 6.265], [2.328, 0.75, 10.013], [6.064, 8.851, 5.514], [4.957, 4.3, 13.306], [8.405, 6.555, 13.16], [1.253, 4.799, 7.975], [5.868, 9.882, 13.847], [6.208, 2.344, 21.718], [0.69, 9.241, 19.272], [7.672, 2.342, 23.111], [4.922, 9.21, 17.71], [-0.028, 0.561, 19.911], [0.954, 5.844, 21.722], [0.955, 9.349, 21.718], [0.957, 2.347, 21.728], [8.93, 9.357, 21.521], [3.719, 7.598, 23.477], [7.329, 6.572, 16.078], [7.655, 8.667, 18.093], [6.944, 3.262, 16.449], [6.525, 4.09, 23.54], [3.682, 9.358, 21.522], [1.757, 1.302, 16.817], [8.26, 0.785, 18.296], [3.717, 4.096, 23.488], [5.095, 7.592, 22.012], [7.677, 5.841, 23.11], [6.564, 5.809, 11.348], [1.28, 7.597, 23.53], [8.933, 2.345, 21.529], [5.089, 0.594, 22.01], [5.261, 2.099, 15.819], [9.879, 2.877, 17.352], [8.947, 2.049, 14.626], [10.339, 0.597, 22.013], [4.73, 4.148, 19.864], [6.146, 7.458, 17.75], [3.877, 9.299, 19.372], [6.53, 7.592, 23.536], [3.511, 6.022, 19.375], [3.763, 9.178, 15.988], [7.677, 9.346, 23.107], [3.706, 2.374, 19.415], [0.647, 0.565, 15.309], [1.978, 2.142, 18.646], [2.427, 5.844, 23.107], [6.204, 9.344, 21.722], [2.426, 2.346, 23.116], [8.965, 4.096, 23.484], [4.547, 3.295, 14.52], [1.273, 0.594, 23.54], [2.331, 9.99, 18.144], [9.85, 5.896, 17.491], [2.154, 5.016, 18.428], [7.572, 3.324, 19.282], [8.964, 0.594, 23.486], [2.434, 7.803, 19.439], [1.41, 5.789, 15.472], [6.201, 4.182, 18.245], [6.522, 0.594, 23.536], [10.126, 9.45, 17.714], [3.715, 0.597, 23.484], [1.276, 4.098, 23.542], [10.342, 7.597, 22.008], [9.242, 2.241, 19.259], [9.18, 5.854, 19.388], [10.341, 4.094, 22.016], [4.853, 5.788, 17.871], [8.932, 5.847, 21.524], [8.969, 7.598, 23.478], [3.684, 5.842, 21.524], [2.426, 9.349, 23.106], [3.682, 2.349, 21.53], [5.089, 4.091, 22.016], [10.118, 4.14, 19.862], [6.206, 5.84, 21.725], [0.96, 4.557, 16.91], [9.81, 7.504, 14.993], [9.35, 4.577, 15.299], [1.065, 7.268, 14.69], [8.686, 3.095, 16.0], [5.035, 7.61, 19.781], [9.64, 9.775, 13.513], [6.12, 0.593, 14.871], [1.85, 3.043, 16.017], [4.59, 0.649, 19.862], [5.012, 7.616, 15.904], [3.556, 0.774, 16.009], [1.632, 10.189, 13.371], [8.709, 8.286, 13.74], [10.198, 7.54, 19.88], [8.468, 3.894, 11.449], [9.43, 0.4, 14.864], [10.025, 3.688, 13.005], [4.791, 2.657, 17.732], [1.343, 7.675, 12.908], [7.286, 5.936, 18.734], [6.169, 6.934, 14.798], [9.046, 6.195, 15.929]]}, "run_times": ["melt and quench of 2 cells with the learned potential PET-MAD, 64 runs (164 atoms): 3,128 to 5,920 s each on 4 vCPUs (AMD EPYC).", "r²SCAN relaxation, 128 runs (164 atoms): 128 to 1,549 s each on 16 vCPUs (AMD EPYC, Intel Xeon).", "HSE06 single point, 4 runs (164 atoms): 584 to 747 s each on 16 vCPUs (Intel Xeon)."]}